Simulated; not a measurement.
{"formula": "Sr2CaNbO6", "space_group": "P2_1/c", "property": "plasma frequency and Fermi velocity", "method": {"name": "r²SCAN", "program": "The DFT code and BoltzTraP2 26.3.1", "known_error": "In our tests on 28 metals, its plasma frequencies missed the measured ones by 13% in the median and were mostly too high, most of all in the magnets Fe and FeSn, at 1.7 and 2.6 times the measured."}, "notes": ["BoltzTraP2 interpolated the bands from 1488 irreducible k-points. The sums over the Fermi surface are at 300 K, without spin–orbit coupling. The plasma frequency is Drude's, unscreened. All electrons are taken to have one mean free path λ, which isn't calculated. Correlations that make electrons heavier are left out.", "These are the figures of the magnetic order that is given, and can change much with that order.", "The remaining notes are on the crystal's structure and ground state.", "r²SCAN can give a metal moments that are too large, or that the real one lacks, and can choose the wrong order."], "caution": "The crystal's structure or ground state is in some doubt; see the notes after the results.", "structure": {"cell": {"a": 5.803, "b": 5.983, "c": 10.068, "beta": 124.86}, "sites": [["Sr", "4e", 0.2311, 0.0488, 0.7458], ["Ca", "2a", 0, 0, 0], ["Nb", "2d", 0.5, 0, 0.5], ["O", "4e", 0.1828, 0.1898, 0.4565], ["O", "4e", 0.259, 0.7303, 0.4458], ["O", "4e", 0.3628, 0.0339, 0.2695]], "relaxed_in": "r²SCAN", "starting_structure": "a calculated one from the Alexandria database"}, "values": {"plasma_frequency_eV": 0.58, "rms_fermi_velocity_1e5_m_per_s": 0.77, "resistivity_times_mean_free_path_1e-16_ohm_m2": 118, "lowest_plasma_frequency_eV": 0.51, "highest_plasma_frequency_eV": 0.62, "resistivity_times_mean_free_path_along_best_axis_1e-16_ohm_m2": 105, "resistivity_times_mean_free_path_along_worst_axis_1e-16_ohm_m2": 148, "spin_polarisation_of_current_percent": -100}, "ground_state": {"method": "r²SCAN", "program": "dft", "energy_above_hull_meV_per_atom": 95, "magnetic_order": "ferromagnetic", "kind_of_order_is_decided_in_this_method": false}, "notes_on_the_results": {"notes": ["The plasma frequency is 0.62 eV along b, 0.61 at 11° from c and 0.51 at 11° from the normal to the bc plane, with a root mean square of 0.58.", "The resistivity times λ is 105 × 10⁻¹⁶ Ω m² at 10° from c, 108 along b and 148 at 10° from the normal to the bc plane, with a harmonic mean of 118.", "The mean plasma frequency is 0.00 eV for the majority spin and 0.58 eV for the minority spin, which add in squares. In these sums the two spins have 0.00 and 0.32 states per eV and atom. With one relaxation time, the current's spin polarisation is 100%, in favour of the minority spin.", "The remaining notes are on the crystal's structure and ground state.", "The magnetic order is undecided, since the lowest states are too close to rank with confidence.", "The crystal's carriers and moments are those of holes in its anions' p bands. A functional without exact exchange spreads such holes too far, and so can a hybrid on the same symmetric structure. A real crystal would probably trap them, on single anions or in bonds between two, and not be a magnetic metal."]}, "run_times": {"this_property": ["r²SCAN single point with band energies, 9 runs (20 atoms, 336 k-points, spin-polarised): from 40 s (bands at 78 k-points) to 70 s (bands at 320 k-points) on 16 vCPUs (AMD EPYC), summing to 8.7 min.", "BoltzTraP2, band interpolation and Boltzmann transport, 4 runs (20 atoms): from 4 s (18 bands, 78 irreducible k-points) to 16 s (20 bands, 1,488 irreducible k-points) on 4 vCPUs (AMD EPYC), summing to 31 s.", "Together these used 2.3 vCPU-hours."]}}